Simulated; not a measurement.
{"step": "SiH2Cl2* → SiH2Cl* + Cl*", "face": "Mo(111)", "about": "Part of a network of reactions for the thermal atomic layer deposition of Mo on itself. The slab was cut from the crystal at rev-vdW-DF2's lattice (a = 3.149 Å), and is 9.7 Å thick, with its lowest 50% of atoms held. In rev-vdW-DF2 its surface energy is 8% above that of the lowest face that was tried, (110). In rev-vdW-DF2's tests of this slab with Cl, CO and an adatom, a finer k-mesh than the energies' moved an energy of adsorption by up to 0.03 eV (1.5%), a wider cell (where the site was the same) by 0.010 eV (0.6%), and more held layers by 0.06 eV (3.7%), where the percentages are of those energies' mean size.", "method": "Plane-wave PAW DFT in our DFT code. rev-vdW-DF2 made the structures and vibrations, from starts that learned potentials proposed, and r²SCAN+rVV10, optB88-vdW and RPBE are single points on those structures. optB88-vdW is close kin to rev-vdW-DF2, so their agreement shows little, and RPBE has no dispersion, so it binds large fragments too weakly. A star marks what is adsorbed. Each fragment is alone in its cell on a clean face, where a film that grows is crowded and rough. Energies are electronic, with no zero-point energy unless they say so. The slab is Mo84, with its lowest 42 atoms held, in a cell of 1.20 nm² by 25 Å, with a dipole correction. Its k-mesh is 2×2 shifted for structures and 3×3 shifted for energies, which are extrapolated from a Gaussian smearing of 0.2 eV. Each energy had a search for lower electronic states. rev-vdW-DF2's also tested for a magnet, and the other methods have spin only where it found one. Wavenumbers are with the slab held still, so by the reduced mass the stretch of a bond to one of its atoms is too low, by up to about half where that atom is much the lighter. Reactants and products are each at their lowest found, and apart, from runs that aren't among those timed here. For a metal complex that any cycle doses, a whole silane, H2, O2, O3 and N2O, that is only among the forms in which it lands from the gas. Free molecules and solids were relaxed in rev-vdW-DF2 too, in cells and meshes of their own, and each method has one cutoff for them and the slab. Atoms count as bonded within 1.22 times the sum of their covalent radii plus 0.1 Å, and hollows of different stacking aren't told apart.", "search": "The learned potential PET-MAD began 18 scans and 40 guesses with the bonds half made, and refined the lowest, which it also tried at 24 other places. Another learned potential climbed from 32 copies of the lowest tops. DFT tried 3 of the lowest paths, and a lower one may exist. Moves between sites and conformers are taken to be faster than the step. One calculator jumped between all these structures, which is the likely cause of any warning on its trajectory's energy.", "known_errors": ["Against 15 barriers of small molecules on Ru, Rh, Ir and NiAl, derived from measurements (three are those of functionals that match molecular beams, one of them RPBE), the mean absolute error was 0.41 eV (46% of the mean size) in rev-vdW-DF2, 0.50 (55%) in r²SCAN+rVV10, 0.35 (39%) in optB88-vdW and 0.16 (18%) in RPBE. On average rev-vdW-DF2 put the 7 from the gas 0.56 eV (77%) too low, the 5 splittings on the surface 0.29 eV (31%) too low and the 3 recombinations 0.28 eV (22%) too high. In rev-vdW-DF2, 29 differences between them of over 0.2 eV (0.87 on average) were 58% off, and 86% had the right sign. So rev-vdW-DF2 missed our pass mark (0.2 eV and 25%, with differences under 50% off and 85% right in sign). RPBE met it. Trends between faces are barely tested. No measured case had a halogen, a precursor or a large ligand, or was on Mo or a silicide.", "A random 162 steps were searched again on PET-MAD alone, about three times as hard and from another seed. In rev-vdW-DF2 its top was over 0.1 eV lower (about 14% of a typical barrier) in 24, and that much higher in 11. Only 10 of the lower ones were converged saddles that lead to the products, and those were at most 0.5 eV lower.", "As a test of the program alone, VASP made r²SCAN+rVV10 single points on the same structures for 1099 steps of smaller fragments without spin. Its barriers differed from our DFT code's by a mean 0.004 eV (0.6% of their mean size), and by at most 0.03."], "outcome": "The top is a saddle that was converged on DFT's forces, with a negative curvature along its mode. DFT relaxations from its two sides gave the structures before and after it. Those could stop at 0.05 eV/Å, so either may be a shelf and no true minimum.", "top_above_the_reactants_eV": {"rev-vdW-DF2": 0.04, "r²SCAN+rVV10": 0.05, "optB88-vdW": 0.06, "RPBE": 0.1, "range": "0.06 eV, of values near zero (0.02 eV without RPBE)"}, "top_above_the_free_molecule_eV": {"rev-vdW-DF2": -1.96, "r²SCAN+rVV10": -2.19, "optB88-vdW": -1.89, "RPBE": -1.05, "range": "1.14 eV, 64% of their mean size (0.30 eV without RPBE)", "signs": "agree"}, "reaction_energy_eV": {"rev-vdW-DF2": -2.18, "r²SCAN+rVV10": -2.46, "optB88-vdW": -2.05, "RPBE": -2.0, "range": "0.46 eV, 21% of their mean size (0.41 eV without RPBE)", "signs": "agree"}, "rates": {"about": "By transition-state theory, at kT/h over the highest in free energy of the top and the two sides, with no tunnelling, diffusion or count of equivalent paths. Where two fragments meet, a constant is per site, and is to be multiplied by both coverages. The adsorbate's atoms vibrate harmonically on a rigid slab, with imaginary modes and those under 50 cm⁻¹ raised to that, which understates the entropy of what is loosely bound.", "°C": [200, 300, 400], "forward": {"rev-vdW-DF2_zero_point_change_to_the_top_eV": 0.0, "rev-vdW-DF2_prefactor_over_the_top_at_300_°C_per_s": "3.8e+12", "log10_rate_constant_per_s": {"rev-vdW-DF2": [12.1, 12.2, 12.3], "r²SCAN+rVV10": [12.0, 12.1, 12.2], "optB88-vdW": [11.9, 12.1, 12.2], "RPBE": [11.6, 11.8, 11.9], "range": [0.5, 0.4, 0.4], "range_without_RPBE": [0.2, 0.1, 0.1]}}, "backward": {"rev-vdW-DF2_zero_point_change_to_the_top_eV": 0.0, "rev-vdW-DF2_prefactor_over_the_top_at_300_°C_per_s": "4.6e+12", "log10_rate_constant_per_s": {"rev-vdW-DF2": [-11.0, -6.9, -4.0], "r²SCAN+rVV10": [-14.2, -9.5, -6.2], "optB88-vdW": [-9.8, -5.9, -3.1], "RPBE": [-9.6, -5.8, -3.0], "range": [4.6, 3.7, 3.2], "range_without_RPBE": [4.4, 3.6, 3.1]}}, "from_the_gas": {"about": "Of an ideal gas that is trapped at every collision, and then either leaves or takes this step, on 15 sites a nm².", "collisions_per_site_and_s_at_10_Pa": [8000.0, 7300.0, 6700.0], "log10_chance_per_collision": {"rev-vdW-DF2": [0.0, 0.0, 0.0], "r²SCAN+rVV10": [0.0, 0.0, 0.0], "optB88-vdW": [0.0, 0.0, 0.0], "RPBE": [0.0, 0.0, 0.0], "range": [0.0, 0.0, 0.0], "range_without_RPBE": [0.0, 0.0, 0.0]}}}, "in_rev-vdW-DF2": {"apart": {"SiH2Cl2*": "Si to 3 Mo; H to 1 Mo (×2); Cl to 1 Mo", "Cl*": "Cl to 3 Mo", "SiH2Cl*": "Si to 7 Mo; H to 1 Mo (×2); Cl to 1 Mo"}, "along_the_path": {"before": {"eV_against_the_top_on_the_structures_mesh": -0.05, "parting_Si2–Cl5_Å": 2.25, "bonded": "Si to 3 Mo; H to 1 Mo (×2); Cl to 1 Mo"}, "top": {"eV_against_the_top_on_the_structures_mesh": 0.0, "parting_Si2–Cl5_Å": 2.46, "bonded": "Si to 3 Mo; H to 1 Mo (×2); Cl to 1 Mo"}, "after": {"eV_against_the_top_on_the_structures_mesh": -2.08, "parting_Si2–Cl5_Å": 3.58, "bonded": "Cl to 1 Mo; Si to 7 Mo; H to 1 Mo (×2); Cl to 2 Mo"}}, "at_the_top": {"bonds_to_the_slab_Å": {"Si2–Mo(s)": [2.52, 2.7, 2.73], "H3–Mo(s)": [1.87], "H4–Mo(s)": [1.86], "Cl5–Mo(s)": [2.51]}, "own_bonds_Å": {"Cl1–Si2": 2.12, "Si2–H3": 1.7, "Si2–H4": 1.7, "Si2–Cl5": 2.46}, "bader_charge_e": -0.93, "bader_charges_e": {"Cl1": -0.73, "Si2": 1.49, "H3": -0.54, "H4": -0.53, "Cl5": -0.62}, "work_function_eV": {"clean": 4.27, "with_it": 4.8}, "d_band_centre_of_the_bonded_atoms_when_clean_eV": -0.12, "largest_move_of_a_slab_atom_Å": 0.13, "wavenumbers_cm-1": "92i 47 56 90 95 188 216 227 474 620 634 1088 1117 1385 1398", "structure_Å": "Cl1 0.00 0.00 3.08; Si2 0.47 -1.31 1.49; H3 2.08 -0.89 1.79; H4 -1.05 -2.01 1.80; Cl5 1.25 -3.51 2.30; Mo(s) 0.83 -2.29 -0.80; Mo(s) -1.78 -1.82 0.09; Mo(s) 2.58 -0.31 0.09; Mo(s) 1.65 -4.66 0.10"}}, "doubts": ["Some of these results are doubtful; see the notes after them."], "notes_on_the_results": {"doubts": ["On PET-MAD the molecule broke as it landed in 91 of 112 tries, so it probably also has a faster way to split than this one."]}, "run_times": ["a search for a fragment's poses with the learned potential PET-MAD (89 atoms): 1,711 s on 16 vCPUs (Intel Xeon).", "a search for a step's saddles with the learned potential PET-MAD (89 atoms): 1,450 s on 16 vCPUs (Intel Xeon).", "rev-vdW-DF2 search for a saddle and its ends in our DFT code, with the learned potential PET-MAD choosing the steps, 2 runs (89 atoms): 419 to 3,009 s each on 16 vCPUs (AMD EPYC).", "rev-vdW-DF2 relaxation of a slab in our DFT code (84 atoms): 71 s on 16 vCPUs (Intel Xeon).", "rev-vdW-DF2 single point on a slab in our DFT code, with a search for lower electronic states, 3 runs (84 to 89 atoms): 55 to 929 s each on 16 vCPUs (AMD EPYC, Intel Xeon).", "r²SCAN+rVV10 single point on a slab in our DFT code, with a search for lower electronic states, 2 runs (84 to 89 atoms): 183 to 429 s each on 16 vCPUs (AMD EPYC, Intel Xeon).", "optB88-vdW single point on a slab in our DFT code, with a search for lower electronic states, 2 runs (84 to 89 atoms): 81 to 258 s each on 16 vCPUs (Intel Xeon).", "RPBE single point on a slab in our DFT code, with a search for lower electronic states, 2 runs (84 to 89 atoms): 69 to 168 s each on 16 vCPUs (AMD EPYC, Intel Xeon).", "searches for saddles and their ends with a learned potential, and not DFT (89 atoms): 32 s on one shared H100.", "rev-vdW-DF2 force constants of an adsorbate by finite differences in our DFT code (89 atoms): 636 s on 16 vCPUs (AMD EPYC)."]}